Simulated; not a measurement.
{"formula": "SnTe", "space_group": "Pm-3m", "property": "plasma frequency and Fermi velocity", "method": {"name": "r²SCAN+rVV10", "program": "The DFT code and BoltzTraP2 26.3.1", "known_error": "In our tests on 28 metals, its plasma frequencies missed the measured ones by 13% in the median and were mostly too high, most of all in the magnets Fe and FeSn, at 1.7 and 2.6 times the measured."}, "notes": ["BoltzTraP2 interpolated the bands from 330 irreducible k-points. The sums over the Fermi surface are at 300 K, without spin–orbit coupling. The plasma frequency is Drude's, unscreened. All electrons are taken to have one mean free path λ, which isn't calculated. Correlations that make electrons heavier are left out.", "The remaining notes are on the crystal's structure and ground state.", "A real form can lie above another if it is made at high pressure or temperature. DFT can also misrank two forms, as r²SCAN puts rutile above anatase, and hcp Co above bcc."], "values": {"plasma_frequency_eV": 6.8, "rms_fermi_velocity_1e5_m_per_s": 8.42, "resistivity_times_mean_free_path_1e-16_ohm_m2": 9.85}, "structure": {"cell": {"a": 3.855}, "sites": [["Sn", "1a", 0, 0, 0], ["Te", "1b", 0.5, 0.5, 0.5]], "relaxed_in": "r²SCAN+rVV10", "starting_structure": "a calculated one from the Materials Project"}, "ground_state": {"method": "r²SCAN+rVV10", "program": "dft", "energy_above_hull_meV_per_atom": 286, "magnetic_order": "none"}, "notes_on_the_results": {"notes": ["The remaining notes are on the crystal's structure and ground state.", "The crystal lies 286 meV per atom above another structure of this formula, a measured one (COD 4031692) in space group Fm-3m."]}, "run_times": {"this_property": ["r²SCAN+rVV10 single point with band energies, 5 runs (2 atoms, 686 k-points): from 4 s (bands at 60 k-points) to 8 s (bands at 320 k-points) on 4 vCPUs (AMD EPYC), summing to 32 s.", "BoltzTraP2, band interpolation and Boltzmann transport, 3 runs (2 atoms): from 10 s (6 bands, 140 irreducible k-points) to 16 s (6 bands, 330 irreducible k-points) on 4 vCPUs (AMD EPYC), summing to 37 s.", "Together these used 4.6 vCPU-minutes."]}}